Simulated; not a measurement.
{"formula": "C10H12N4O5S", "space_group": "P1", "property": "effective masses", "method": {"name": "r²SCAN+rVV10 without spin–orbit coupling or phonons, as the bare bands' conductivity masses, averaged over each edge's carriers at 300 K", "program": "The DFT code and BoltzTraP2 26.3.1"}, "notes": ["A carrier's mass is the harmonic mean over directions.", "The distance to the next band is the least at one k-point, among the states within 0.1 eV of the edge.", "Values are capped at 50 mₑ. A heavier mass is only rough, and the interpolation's noise can make it far too light.", "Coordinates of k are in the reciprocal axes of the conventional cell.", "The remaining notes are on the crystal's structure and ground state.", "In a crystal of molecules, the gap in r²SCAN+rVV10 was typically 35 to 45% narrower than by G₀W₀ in our tests."], "values": {"electron_mass_mₑ": 13, "electron_masses_by_direction_mₑ": {"at 14° from a": 4.9, "at 15° from [110]": 34, "normal to the ab plane": "over 50"}, "electron_density_of_states_mass_mₑ": 13, "effective_density_of_conduction_states_at_300_K_per_cm3": 1.1e+21, "conduction_bottom_at": "zone-boundary point k = (0.5, −0.5, 0)", "distance_to_the_next_conduction_band_eV": 0.79, "hole_mass_mₑ": 8.9, "hole_masses_by_direction_mₑ": {"at 7° from [101]": 4.4, "at 19° from a": 9.8, "at 3° from the normal to the ac plane": "over 50"}, "hole_density_of_states_mass_mₑ": 9.3, "effective_density_of_valence_states_at_300_K_per_cm3": 7.2e+20, "valence_top_at": "zone-boundary point k = (0, 0.5, −0.5)", "distance_to_the_next_valence_band_eV": 0.75}, "structure": {"cell": {"a": 5.15, "b": 7.134, "c": 8.774, "alpha": 110.72, "beta": 96.67, "gamma": 99.23}, "sites": [["C", "1a", 0, 0, 0], ["C", "1a", 0.0089, 0.8772, 0.546], ["C", "1a", 0.0199, 0.1002, 0.5761], ["C", "1a", 0.0502, 0.2895, 0.2551], ["C", "1a", 0.0657, 0.7238, 0.7418], ["C", "1a", 0.1162, 0.1026, 0.1671], ["C", "1a", 0.3089, 0.8039, 0.0244], ["C", "1a", 0.73, 0.7622, 0.5415], ["C", "1a", 0.7411, 0.2261, 0.0029], ["C", "1a", 0.7757, 0.6379, 0.6499], ["H", "1a", 0.0751, 0.8022, 0.4293], ["H", "1a", 0.1771, 0.6028, 0.7274], ["H", "1a", 0.2764, 0.2994, 0.535], ["H", "1a", 0.4329, 0.567, 0.3765], ["H", "1a", 0.4773, 0.2151, 0.8077], ["H", "1a", 0.5205, 0.4341, 0.9833], ["H", "1a", 0.6046, 0.8695, 0.5934], ["H", "1a", 0.6361, 0.6471, 0.735], ["H", "1a", 0.7554, 0.4774, 0.5696], ["H", "1a", 0.7793, 0.4645, 0.2332], ["H", "1a", 0.8873, 0.108, 0.4723], ["H", "1a", 0.9443, 0.1713, 0.6901], ["O", "1a", 0.1518, 0.412, 0.4012], ["O", "1a", 0.1878, 0.8642, 0.6778], ["O", "1a", 0.2878, 0.2026, 0.5902], ["O", "1a", 0.4369, 0.6711, 0.98], ["O", "1a", 0.6094, 0.6383, 0.3726], ["N", "1a", 0.1042, 0.8321, 0.9228], ["N", "1a", 0.5503, 0.2896, 0.9312], ["N", "1a", 0.8149, 0.0551, 0.9164], ["N", "1a", 0.8556, 0.342, 0.1649], ["S", "1a", 0.3583, 0.9867, 0.2295]], "relaxed_in": "r²SCAN+rVV10", "starting_structure": "a measured one from the Crystallography Open Database"}, "ground_state": {"method": "r²SCAN+rVV10", "program": "dft", "energy_above_hull_meV_per_atom": 192, "magnetic_order": "none"}, "notes_on_the_results": {"notes": ["Electrons, whose edge lies at the zone-boundary point k = (0.5, −0.5, 0): 4.91 mₑ at 14° from a, 33.7 at 15° from [110] and 220 normal to the ab plane, with a harmonic mean of 12.6. Their density-of-states mass, with all bands and valleys, is 12.7 mₑ. At the edge's own wavevector, the next band lies 1.00 eV higher. Among the states within 0.1 eV of the edge, that vertical distance falls to about 0.79 eV.", "Holes, whose edge lies at the zone-boundary point k = (0, 0.5, −0.5): 4.36 mₑ at 7° from [101], 9.84 at 19° from a and 130 at 3° from the normal to the ac plane, with a harmonic mean of 8.85. Their density-of-states mass, with all bands and valleys, is 9.35 mₑ. At the edge's own wavevector, the next band lies 0.94 eV lower. Among the states within 0.1 eV of the edge, that vertical distance falls to about 0.75 eV."], "on_the_method": {"known_error": "We have no test on crystals of molecules or on bands as narrow as its electrons' and holes', whose masses depend strongly on the functional, and whose real carriers often hop as small polarons."}}, "run_times": {"this_property": ["r²SCAN+rVV10 single point with band energies, 4 runs (32 atoms, 45 k-points): from 16 s (bands at 101 k-points) to 34 s (bands at 295 k-points) on 16 vCPUs (AMD EPYC), summing to 1.8 min.", "BoltzTraP2, band interpolation and Boltzmann transport (32 atoms, 2 bands, 356 irreducible k-points): 3 s on 4 vCPUs (AMD EPYC).", "Together these used 30 vCPU-minutes."]}}